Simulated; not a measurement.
{"formula": "Mo2BC", "space_group": "Cmcm", "property": "relaxed structure and ground state", "method": {"name": "optB86b-vdW", "program": "VASP 6.6.1", "in_general": "The crystal is relaxed with density functional theory in VASP, a plane-wave PAW code, using optB86b-vdW, a nonlocal van der Waals functional, with spin. DFT starts from a learned potential's guess (PET-MAD or PET-OMat) where that lies near the starting structure, and from the starting structure too where the guess goes far. A few collinear magnetic orders are tried wherever a moment survives, and the relaxation keeps the starting symmetry unless such an order lowers it. All this is at 0 K, for perfectly ordered crystals, without zero-point energy, spin–orbit coupling or a Hubbard U. VASP gives the energies, forces and stresses, and our own optimiser moves the atoms and the cell, with the stress corrected for the finite cutoff."}, "structure": {"cell": {"a": 3.095, "b": 17.454, "c": 3.064}, "sites": [["Mo", "4c", 0, 0.0721, 0.25], ["Mo", "4c", 0, 0.315, 0.25], ["B", "4c", 0, 0.4717, 0.25], ["C", "4c", 0, 0.1916, 0.25]], "relaxed_in": "optB86b-vdW", "starting_structure": "a calculated one from the Materials Project", "before_relaxation": {"space_group": "Cmcm", "cell": {"a": 3.115, "b": 17.541, "c": 3.077}, "sites": [["Mo", "4c", 0, 0.0719, 0.25], ["Mo", "4c", 0, 0.3145, 0.25], ["B", "4c", 0, 0.4721, 0.25], ["C", "4c", 0, 0.1912, 0.25]]}}, "values": {"volume_Å3_per_atom": 10.34, "density_g_per_cm3": 8.62, "formation_energy_eV_per_atom": -0.308, "band_gap_eV": 0.0, "magnetic_order": "none"}, "notes_on_the_results": {"notes": ["Relaxed Mo₂BC: space group Cmcm, 8 atoms in the primitive cell, 10.34 Å³ per atom, 8.62 g/cm³", "Neighbours: Mo1 has 1 C at 2.09 Å, 6 B (4 at 2.31 and 2 at 2.34 Å) and 10 Mo at 2.94 to 3.09 Å. Mo2 has 5 C (1 at 2.15 and 4 at 2.18 Å), 1 B at 2.73 Å and 12 Mo at 2.94 to 3.14 Å [MoC₅B octahedron, uneven bonds, angles 87 to 93°]. B has 2 B at 1.82 Å (114° apart) and 7 Mo (4 at 2.31, 2 at 2.34 and 1 at 2.73 Å). C has 6 Mo (1 at 2.09, 1 at 2.15 and 4 at 2.18 Å).", "Formation energy: −0.308 eV per atom, from bcc Mo (space group Im-3m), α-rhombohedral B (space group R-3m) and graphite (space group P6_3/mmc).", "Magnetism: no moments. No lower state came from starting with parallel spins.", "Band gap (optB86b-vdW): none, so it is a metal. The density of states at the Fermi level, averaged over about 0.1 eV, is 0.37 per eV per atom."]}, "run_times": {"this_calculation": ["VASP, optB86b-vdW single point, 4 runs (8 atoms): from 18 s (280 k-points, light settings) to 73 s (640 k-points) on 16 vCPUs (AMD EPYC), summing to 3.1 min.", "The learned potential PET-OMat, finite-difference Hessian to precondition DFT's relaxation, 2 runs (8 atoms): 6 to 9 s each on 4 vCPUs (AMD EPYC).", "VASP, optB86b-vdW relaxation, 2 runs (8 atoms): 2.8 min (640 k-points, 3 steps) and 4.4 min (240 k-points, 5 steps) on 16 vCPUs (AMD EPYC).", "VASP, optB86b-vdW single point with band energies (8 atoms, 640 k-points, bands at 264 k-points): 1.9 min on 16 vCPUs (AMD EPYC).", "Together these used 3.2 vCPU-hours."]}}